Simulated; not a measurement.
{"step": "ScCl* + H* → Sc* + HCl*", "face": "Al₃Sc(111)", "about": "Part of a network of reactions for the thermal atomic layer deposition of Al3Sc on itself. The slab was cut from the crystal at rev-vdW-DF2's lattice (a = 4.094 Å), and is 7.3 Å thick, with its lowest 50% of atoms held and Al and Sc outermost. In rev-vdW-DF2 it had the lowest surface energy of 9 endings of 5 low-index faces that aren't polar, each in its smallest cell, at chemical potentials midway between those of the film's equilibria with its two neighbouring solids. In rev-vdW-DF2's tests of this slab with Cl, CO and an adatom, a finer k-mesh than the energies' moved an energy of adsorption by up to 0.03 eV (2.3%), a wider cell (where the site was the same) by 0.04 eV (2.8%), and more held layers by 0.11 eV (7.6%), where the percentages are of those energies' mean size.", "method": "Plane-wave PAW DFT in our DFT code. rev-vdW-DF2 made the structures and vibrations, from starts that learned potentials proposed, and r²SCAN+rVV10, optB88-vdW and RPBE are single points on those structures. optB88-vdW is close kin to rev-vdW-DF2, so their agreement shows little, and RPBE has no dispersion, so it binds large fragments too weakly. A star marks what is adsorbed. Each fragment is alone in its cell on a clean face, where a film that grows is crowded and rough. Energies are electronic, with no zero-point energy unless they say so. The slab is Al48Sc16, with its lowest 32 atoms held, in a cell of 1.16 nm² by 25 Å, with a dipole correction. Its k-mesh is 2×2 shifted for structures and 3×3 shifted for energies, which are extrapolated from a Gaussian smearing of 0.2 eV. Each energy had a search for lower electronic states. rev-vdW-DF2's also tested for a magnet, and the other methods have spin only where it found one. Wavenumbers are with the slab held still, so by the reduced mass the stretch of a bond to one of its atoms is too low, by up to about half where that atom is much the lighter. Reactants and products are each at their lowest found, and apart, from runs that aren't among those timed here. Atoms count as bonded within 1.22 times the sum of their covalent radii plus 0.1 Å, and hollows of different stacking aren't told apart.", "search": "The learned potential PET-MAD began 36 scans and 80 guesses with the bonds half made, and refined the lowest, which it also tried at 24 other places. Another learned potential climbed from 32 copies of the lowest tops. DFT tried 2 of the lowest paths, and a lower one may exist. Moves between sites and conformers are taken to be faster than the step. One calculator jumped between all these structures, which is the likely cause of any warning on its trajectory's energy.", "known_errors": ["Against 15 barriers of small molecules on Ru, Rh, Ir and NiAl, derived from measurements (three are those of functionals that match molecular beams, one of them RPBE), the mean absolute error was 0.41 eV (46% of the mean size) in rev-vdW-DF2, 0.50 (55%) in r²SCAN+rVV10, 0.35 (39%) in optB88-vdW and 0.16 (18%) in RPBE. On average rev-vdW-DF2 put the 7 from the gas 0.56 eV (77%) too low, the 5 splittings on the surface 0.29 eV (31%) too low and the 3 recombinations 0.28 eV (22%) too high. In rev-vdW-DF2, 29 differences between them of over 0.2 eV (0.87 on average) were 58% off, and 86% had the right sign. So rev-vdW-DF2 missed our pass mark (0.2 eV and 25%, with differences under 50% off and 85% right in sign). RPBE met it. Trends between faces are barely tested. No measured case had a halogen, a precursor or a large ligand, or was on Mo or a silicide.", "In all 26 whole reactions that were checked against tabulated enthalpies (of metal halides, carbonyls and RuO₄), all four methods put the way from the gaseous precursor to the film too far uphill, by a mean 1.6 to 1.9 eV a molecule (47% to 57% of the mean size). Their spread doesn't show this error, and how it's shared among the steps is unknown.", "A random 162 steps were searched again on PET-MAD alone, about three times as hard and from another seed. In rev-vdW-DF2 its top was over 0.1 eV lower (about 14% of a typical barrier) in 24, and that much higher in 11. Only 10 of the lower ones were converged saddles that lead to the products, and those were at most 0.5 eV lower.", "As a test of the program alone, VASP made r²SCAN+rVV10 single points on the same structures for 1099 steps of smaller fragments without spin. Its barriers differed from our DFT code's by a mean 0.004 eV (0.6% of their mean size), and by at most 0.03."], "outcome": "On the lowest proposed path DFT found no saddle, and its products relaxed straight back to the reactants. The path may rise further, so the barrier is a lower bound for it. The top is no stationary point: DFT relaxed it with its reacting coordinates held where PET-MAD's path was highest, and with springs on any other bond within the adsorbate that was about to part.", "top_above_the_reactants_eV": {"rev-vdW-DF2": 2.9, "r²SCAN+rVV10": 3.12, "optB88-vdW": 2.97, "RPBE": 2.59, "range": "0.53 eV, 18% of their mean size (0.22 eV without RPBE)"}, "reaction_energy_eV": {"rev-vdW-DF2": 2.8, "r²SCAN+rVV10": 3.0, "optB88-vdW": 2.88, "RPBE": 2.67, "range": "0.33 eV, 12% of their mean size (0.20 eV without RPBE)", "signs": "agree"}, "rates": {"about": "By transition-state theory, at kT/h over the highest in free energy of the top and the two sides, with no tunnelling, diffusion or count of equivalent paths. Where two fragments meet, a constant is per site, and is to be multiplied by both coverages. The adsorbate's atoms vibrate harmonically on a rigid slab, with imaginary modes and those under 50 cm⁻¹ raised to that, which understates the entropy of what is loosely bound.", "°C": [200, 300, 400], "forward": {"rev-vdW-DF2_zero_point_change_to_the_top_eV": -0.01, "rev-vdW-DF2_prefactor_over_the_top_at_300_°C_per_s": "1.6e+14", "log10_rate_constant_per_s": {"rev-vdW-DF2": [-16.6, -11.2, -7.3], "r²SCAN+rVV10": [-19.0, -13.1, -9.0], "optB88-vdW": [-17.4, -11.8, -7.9], "RPBE": [-13.8, -8.6, -5.0], "range": [5.2, 4.5, 4.0], "range_without_RPBE": [2.4, 1.9, 1.7]}}, "backward": {"rev-vdW-DF2_zero_point_change_to_the_top_eV": -0.02, "rev-vdW-DF2_prefactor_over_the_top_at_300_°C_per_s": "2.2e+12", "log10_rate_constant_per_s": {"rev-vdW-DF2": [11.5, 11.7, 11.8], "r²SCAN+rVV10": [11.3, 11.5, 11.6], "optB88-vdW": [11.6, 11.8, 11.8], "RPBE": [13.0, 13.1, 13.1], "range": [1.7, 1.6, 1.5], "range_without_RPBE": [0.3, 0.3, 0.2]}}}, "in_rev-vdW-DF2": {"apart": {"ScCl*": "Sc to 3 Al and 1 Sc; Cl to 1 Sc", "H*": "H to 2 Al and 1 Sc", "Sc*": "Sc to 3 Al", "HCl*": "Cl to 1 Sc"}, "along_the_path": {"before": {"eV_against_the_top_on_the_structures_mesh": -2.81, "parting_Sc1–Cl2_Å": 2.4, "forming_Cl2–H3_Å": 3.02, "bonded": "Sc to 3 Al and 1 Sc; Cl to 1 Sc; H to 2 Al and 1 Sc"}, "top": {"eV_against_the_top_on_the_structures_mesh": 0.0, "parting_Sc1–Cl2_Å": 6.23, "forming_Cl2–H3_Å": 1.31, "bonded": "Sc to 3 Al"}}, "at_the_top": {"bonds_to_the_slab_Å": {"Sc1–Al(s)": [2.72, 2.73, 2.74]}, "own_bonds_Å": {"Cl2–H3": 1.31}, "bader_charge_e": 0.78, "bader_charges_e": {"Sc1": 0.9, "Cl2": -0.36, "H3": 0.24}, "work_function_eV": {"clean": 4.43, "with_it": 3.99}, "largest_move_of_a_slab_atom_Å": 0.21, "wavenumbers_cm-1": "16i 10 54 72 118 120 189 213 2473", "structure_Å": "Sc1 0.00 0.00 1.87; Cl2 -0.09 5.96 3.69; H3 -0.09 5.82 2.38; Al(s) -0.02 -1.85 -0.13; Al(s) -1.63 0.93 -0.12; Al(s) 1.59 0.94 -0.13"}}, "notes": ["In RPBE the top lies below the reactants or the products, so the barrier is only the rise to the higher of those."], "run_times": ["a search for a fragment's poses with the learned potential PET-MAD (66 atoms): 117 s on 16 vCPUs (AMD EPYC).", "a search for a step's saddles with the learned potential PET-MAD (67 atoms): 2,741 s on 16 vCPUs (AMD EPYC).", "rev-vdW-DF2 search for a saddle and its ends in our DFT code, with the learned potential PET-MAD choosing the steps, 2 runs (67 atoms): 750 to 1,027 s each on 16 vCPUs (AMD EPYC).", "rev-vdW-DF2 relaxation of a slab in our DFT code (64 atoms): 17 s on 16 vCPUs (AMD EPYC).", "rev-vdW-DF2 single point on a slab in our DFT code, with a search for lower electronic states, 3 runs (64 to 67 atoms): 14 to 137 s each on 16 vCPUs (AMD EPYC).", "r²SCAN+rVV10 single point on a slab in our DFT code, with a search for lower electronic states, 2 runs (64 to 67 atoms): 59 to 107 s each on 16 vCPUs (AMD EPYC).", "optB88-vdW single point on a slab in our DFT code, with a search for lower electronic states, 2 runs (64 to 67 atoms): 23 to 48 s each on 16 vCPUs (AMD EPYC).", "RPBE single point on a slab in our DFT code, with a search for lower electronic states, 2 runs (64 to 67 atoms): 12 to 19 s each on 16 vCPUs (AMD EPYC).", "searches for saddles and their ends with a learned potential, and not DFT (67 atoms): 18 s on one shared H100.", "rev-vdW-DF2 force constants of an adsorbate by finite differences in our DFT code (67 atoms): 178 s on 16 vCPUs (AMD EPYC)."]}